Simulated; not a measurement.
{"formula": "C12H22BN", "space_group": "P2_1", "property": "band gap under pressure", "method": {"name": "r²SCAN+rVV10, from cells of slightly less and more volume with the shape and atoms relaxed, at 0 K", "program": "dft", "known_error": "In our tests of r²SCAN on nine mostly stiff crystals without moments, the gap's dE/d ln V was on average 1.0 eV from the measured one and its dE/dP 7 meV per GPa, though a soft crystal's error per GPa can be many times that."}, "notes": ["Its molecules, chains or layers are only weakly bound to one another, so the modulus, and any slope per GPa, is rough.", "The remaining notes are on the crystal's structure and ground state.", "In a crystal of molecules, the gap in r²SCAN+rVV10 was typically 35 to 45% narrower than by G₀W₀ in our tests."], "structure": {"cell": {"a": 6.156, "b": 12.481, "c": 7.324, "beta": 111.33}, "sites": [["C", "2a", 0.0009, 0, 0.2167], ["C", "2a", 0.05, 0.6055, 0.6954], ["C", "2a", 0.0818, 0.3958, 0.7142], ["C", "2a", 0.1401, 0.8407, 0.4226], ["C", "2a", 0.1809, 0.1672, 0.3676], ["C", "2a", 0.2177, 0.336, 0.9031], ["C", "2a", 0.2344, 0.6188, 0.0435], ["C", "2a", 0.2601, 0.6556, 0.8546], ["C", "2a", 0.2693, 0.9916, 0.2811], ["C", "2a", 0.33, 0.426, 0.044], ["C", "2a", 0.3309, 0.8757, 0.3471], ["C", "2a", 0.359, 0.0771, 0.4415], ["H", "2a", 0.0871, 0.5866, 0.5637], ["H", "2a", 0.1075, 0.6673, 0.0782], ["H", "2a", 0.0942, 0.8954, 0.8885], ["H", "2a", 0.0996, 0.2915, 0.9557], ["H", "2a", 0.121, 0.7536, 0.4237], ["H", "2a", 0.1437, 0.4849, 0.316], ["H", "2a", 0.1467, 0.0538, 0.8688], ["H", "2a", 0.1793, 0.8689, 0.5727], ["H", "2a", 0.1994, 0.4153, 0.6375], ["H", "2a", 0.1934, 0.2288, 0.4767], ["H", "2a", 0.2018, 0.207, 0.2415], ["H", "2a", 0.2607, 0.7429, 0.845], ["H", "2a", 0.3229, 0.0127, 0.1594], ["H", "2a", 0.3242, 0.8267, 0.2212], ["H", "2a", 0.3449, 0.2799, 0.8858], ["H", "2a", 0.3959, 0.6182, 0.1711], ["H", "2a", 0.3523, 0.0458, 0.5793], ["H", "2a", 0.3934, 0.4039, 0.1984], ["H", "2a", 0.4234, 0.6263, 0.8459], ["H", "2a", 0.473, 0.4619, 0.0104], ["H", "2a", 0.506, 0.8679, 0.4581], ["H", "2a", 0.4611, 0.6008, 0.5313], ["B", "2a", 0.0033, 0.983, 0.8485], ["N", "2a", 0.1375, 0.5073, 1.007]], "relaxed_in": "r²SCAN+rVV10", "starting_structure": "a measured one from the Crystallography Open Database"}, "values": {"gap_slope_with_pressure_meV_per_GPa": 252, "gap_slope_with_log_volume_eV": -2.87, "least_direct_gap_slope_with_log_volume_eV": -2.73, "hydrostatic_bulk_modulus_GPa": 11.4}, "ground_state": {"method": "r²SCAN+rVV10", "program": "dft", "energy_above_hull_meV_per_atom": 146, "band_gap_eV": 6.67, "magnetic_order": "none"}, "notes_on_the_results": {"notes": ["With 2% less and more volume (steps of 0.02 in ln V), and the shape and atoms relaxed, the pressure changes by +0.25 and −0.20 GPa, which is a bulk modulus of 11.4 GPa. Each 1% of volume changes a by 0.23%, b by 0.44% and c by 0.32%, and the angles too.", "The r²SCAN+rVV10 gap changes by +57 meV when squeezed and by −58 meV when stretched, so dE/d ln V is −2.87 eV and dE/dP is 252.0 meV per GPa.", "The least direct gap changes by +54 meV when squeezed and by −55 meV when stretched, so its dE/d ln V is −2.73 eV and its dE/dP is 239.8 meV per GPa.", "The remaining notes are on the crystal's structure and ground state.", "Its volume ends 6% smaller than in the measured structure from which it began. The calculation leaves out thermal and zero-point expansion."]}, "run_times": {"this_property": ["r²SCAN+rVV10 relaxation in a fixed cell, 9 runs (72 atoms, 90 k-points): from 31 s (4 steps) to 3.5 min (6 steps) on 16 vCPUs, summing to 17 min.", "r²SCAN+rVV10 single point with band energies, 3 runs (72 atoms, 18 k-points, bands at 32 k-points): 12 to 14 s each on 16 vCPUs (AMD EPYC), summing to 39 s.", "Together these used 4.8 vCPU-hours."]}}